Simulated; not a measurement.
{"formula": "SrAg2GaSn", "space_group": "Imm2", "property": "Mössbauer parameters", "of": {"nucleus": "119Sn"}, "method": {"name": "r²SCAN", "program": "dft", "known_error": "In our tests its isomer shifts missed 27 measured ones by 0.12 mm/s on average, and its splittings were typically a quarter off, and too large for tin(II)."}, "notes": ["The parameters are for atoms at rest. Velocities are for the γ ray of 23.87 keV. The splitting has the sign of eQVzz, for the excited level's tabulated quadrupole moment Q of −132 mb (Stone, IAEA, INDC(NDS)-0833, 2021).", "The isomer shift is against CaSnO₃ or SnO₂, from the density at the nucleus by a straight line that is fitted to the measured shifts of 27 sites. How well it ranks similar crystals hasn't been tested.", "Spin–orbit coupling is left out, which can move the gradients at and beside Sn. In our tests it moved some heavy elements' by next to nothing, and Bi's in Bi₂Se₃ by over half."], "structure": {"cell": {"a": 4.403, "b": 4.593, "c": 11.635}, "sites": [["Sr", "2a", 0, 0, 0], ["Ag", "2a", 0, 0, 0.3901], ["Ag", "2b", 0, 0.5, 0.73], ["Ga", "2a", 0, 0, 0.61], ["Sn", "2b", 0, 0.5, 0.252]], "relaxed_in": "r²SCAN", "starting_structure": "a calculated one from the Alexandria database"}, "values": {"sites": {"Sn": {"isomer_shift_mm_per_s": 1.96, "quadrupole_splitting_mm_per_s": 0.65, "Vzz_1e21_V_per_m2": -7.56, "asymmetry": 0.48, "Vzz_axis": "along c"}}}, "ground_state": {"method": "r²SCAN", "program": "dft", "energy_above_hull_meV_per_atom": 38, "magnetic_order": "none"}, "notes_on_the_results": {"notes": ["By Löwdin's projections, Sn's valence shell holds 1.37 s and 2.96 p electrons, of which the p orbital along the axis of Vzz holds 1.02 electrons, and the two across it 0.97 each on average. These counts move charge from anions to cations, so they compare only between sites with like neighbours, and to about 0.03 electron. In our tests an imbalance of under 0.2 electron followed the gradient poorly. In a few test crystals an s electron was worth about +3.6 mm/s of shift, and a p electron −0.4."]}, "run_times": {"this_property": ["r²SCAN single point with electric field gradients (5 atoms, 3,600 k-points): 25 s on 16 vCPUs (AMD EPYC).", "r²SCAN single point with electric field gradients (5 atoms, 1,600 k-points): 37 s on 4 vCPUs (AMD EPYC).", "r²SCAN single point (5 atoms, 864 k-points): 39 s on 4 vCPUs (AMD EPYC).", "Together these used 12 vCPU-minutes."]}}